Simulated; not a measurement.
{"formula": "SrSn", "space_group": "Cmcm", "property": "relaxed structure and formation energy", "method": {"name": "r²SCAN", "program": "dft", "known_error": "On alloys and other crystals with few anions or none in our tests, it missed measured formation enthalpies by 0.05 eV per atom and volumes by 1.5% on average. Its competing phases and elements may have used any of our builds. Put on one zero, their energies agreed within 0.13 meV per atom in nine of ten, but about one magnetic run in fifty ended in another state."}, "notes": ["A learned potential took the relaxation's first steps, and DFT finished it. No distortion of lower symmetry was looked for, except any that an order of spins or orbitals brings, so the crystal may be unstable against one.", "The values with spin–orbit coupling rest on a further run, with no atom moved. All the others leave it out.", "The hull is built from a list of measured and predicted phases of these elements, in the same method. Most of those were relaxed by a learned potential and then loosely by DFT, which in a few left the potential's cell as it was.", "The states at the Fermi level are averaged over about 0.1 eV.", "A label such as Sr1 counts that element's sites, in the structure's order.", "A crystal with this formula and space group has been made, but this one began from another, predicted structure, and needn't have the same arrangement of atoms.", "The formation energy is relative to fcc Sr (ferromagnetic in r²SCAN, unlike the real metal; the moments lower that metal by about 8 meV per Sr atom) and grey Sn.", "r²SCAN puts grey tin, the reference for Sn, about 0.1 eV per atom too far below white tin, the metal (against the real difference in Mehl et al., arXiv:2010.07168). So a metal's formation energy can be about 0.1 eV too high for each Sn atom, as our fit to measured intermetallics also finds, with a wide scatter. That changes its energy above the hull only where elemental Sn is a competing phase."], "structure": {"cell": {"a": 5.091, "b": 14.954, "c": 7.335}, "sites": [["Sr", "4c", 0, 0.0417, 0.25], ["Sr", "4c", 0, 0.7765, 0.25], ["Sn", "8f", 0, 0.4018, 0.0497]], "relaxed_in": "r²SCAN", "before_relaxation": {"source": "a calculated one from the Alexandria database", "space_group": "Cmcm", "cell": {"a": 5.086, "b": 15.036, "c": 7.351}, "sites": [["Sr", "4c", 0, 0.0432, 0.25], ["Sr", "4c", 0, 0.7763, 0.25], ["Sn", "8f", 0, 0.4015, 0.0487]]}}, "values": {"formation_energy_eV_per_atom": -0.781, "energy_above_hull_meV_per_atom": 14, "cohesive_energy_eV_per_atom": 3.31, "band_gap_eV": 0.0, "states_at_fermi_level_per_eV_per_atom": 0.38, "unenhanced_sommerfeld_coefficient_mJ_per_K2_per_mol_of_atoms": 0.91, "density_g_per_cm3": 4.91, "volume_Å3_per_atom": 34.9, "magnetic_order": "none", "formation_energy_with_spin_orbit_eV_per_atom": -0.783, "band_gap_with_spin_orbit_eV": 0.0, "states_at_fermi_level_with_spin_orbit_per_eV_per_atom": 0.38, "dimensions_of_bonding": 3, "is_polar": false, "nearest_neighbours_Å": {"Sn–Sn": 2.94, "Sr–Sn": 3.46}, "neighbours": {"Sr1": "8 Sn (4 at 3.47 and 4 at 3.61 Å) and 5 Sr (2 at 3.87, 1 at 3.97 and 2 at 4.34 Å)", "Sr2": "6 Sn (2 at 3.46 and 4 at 3.49 Å) and 3 Sr (1 at 3.97 and 2 at 4.34 Å)", "Sn": "2 Sn at 2.94 and 3.02 Å (104° apart) and 7 Sr at 3.46 to 3.61 Å"}, "lowest_mixture_of_other_formulas": [{"formula": "Sr5Sn4", "space_group": "C2/m", "share_of_atoms": 0.75, "formation_energy_eV_per_atom": -0.757, "structure_is_from": "Alexandria"}, {"formula": "SrSn2", "space_group": "P6_3mc", "share_of_atoms": 0.25, "formation_energy_eV_per_atom": -0.604, "structure_is_by_analogy": true}], "energy_above_that_mixture_meV_per_atom": -62}, "measured": ["Measured on SrSn (CrB type, Cmcm): density 5.02 g/cm³ (X-ray diffraction)."], "notes_on_the_results": {"notes": ["The crystal lies 14 meV per atom above another structure of this formula, a measured one (COD 1541229) in space group Cmcm too but with its atoms arranged differently. That structure has a formation energy of −0.795 eV per atom and 34.9 Å³ per atom, and is listed with 4 atoms in its primitive cell. On its own mesh of k-points, that structure's gap is zero in r²SCAN.", "No moments survive from a start with parallel spins."]}, "run_times": {"relaxation_and_ground_state": ["The learned potential PET-MAD, first guess at the structure, which DFT may not use (8 atoms): 10 s on 4 vCPUs (Intel Xeon).", "r²SCAN single point, 4 runs (8 atoms): from 7 s (144 k-points, light settings) to 21 s (144 k-points, spin-polarised, light settings) on 4 vCPUs, summing to 58 s.", "r²SCAN relaxation (8 atoms, 144 k-points, 5 steps): 9 s on 16 vCPUs (AMD EPYC).", "r²SCAN single point with band energies (8 atoms, 160 k-points, bands at 152 k-points): 13 s on 16 vCPUs (Intel Xeon).", "r²SCAN single point with density of states (8 atoms, 72 k-points, 576-point k-mesh for the density of states): 7 s on 16 vCPUs (AMD EPYC).", "r²SCAN+SOC single point with density of states (8 atoms, 72 k-points, 576-point k-mesh for the density of states): 18 s on 16 vCPUs (AMD EPYC).", "Together these used 17 vCPU-minutes."]}}